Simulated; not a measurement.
{"formula": "Ba2Pd4AgGa3", "space_group": "P-4m2", "property": "orbital make-up of the electronic states", "method": {"name": "r²SCAN, with Löwdin's projections of the states", "program": "our DFT code", "known_error": "In our tests on 61 crystals, our DFT code and VASP agreed within 0.05 eV on a centre and 1 point on a share nine times in ten, but another choice of orbitals often changes a share by 10 to 60% of itself, and typically moves a centre by 0.1 eV, or by 0.3 for an early metal's d and 0.7 for a metal's p."}, "notes": ["Our DFT code projects the states on free atoms' orbitals, made orthogonal by Löwdin's method, and our own script averages over energy, so counts and shares are approximate.", "A shell's centre is the mean energy of the middle 80% of its filled states, over all its element's atoms, and its marks are the means around their 10% and 90% points. Its count includes its share of the bonds, so a formally empty shell has one too.", "Energies are from the Fermi level, and states are counted down to −12 eV, or −17 for Ba 5p, Ga 4s and Ga 4p. A shell may have gaps between its marks, so its centre is a mean and needn't be a level. Weight in a distant band can pull a mark far out, and the centre too.", "Densities of states are of both spins, and are converged to about 5%, except beside narrow peaks and in dips. Those at the Fermi level are averaged over about 0.1 eV, so beside a steep edge they take in its tail.", "The rest of the states lies in shells that aren't named, such as most elements' outer s, or in no orbital, as between the atoms. Most metals' empty p shells aren't projected on, so their neighbours' counts and shares take in part of that weight.", "The empty d shell of Ba is projected on for the shares, and not for the counts.", "The d shell of Ba is wide enough to take in part of the neighbours' states, so its weight at the Fermi level can be too high.", "These states are calculated without spin–orbit coupling, which would split Ba 5p."], "structure": {"cell": {"a": 4.536, "c": 10.478}, "sites": [["Ba", "2g", 0, 0.5, 0.248], ["Pd", "1a", 0, 0, 0], ["Pd", "1b", 0.5, 0.5, 0], ["Pd", "2g", 0, 0.5, 0.6416], ["Ag", "1c", 0.5, 0.5, 0.5], ["Ga", "1d", 0, 0, 0.5], ["Ga", "2g", 0, 0.5, 0.8886]], "relaxed_in": "r²SCAN", "starting_structure": "a calculated one from the Alexandria database"}, "values": {"filled_shells": {"Ba 5p": {"electrons_per_atom": 5.9, "centre_eV": -13.45, "lower_mark_eV": -13.6, "upper_mark_eV": -12.4}, "Pd 4d": {"electrons_per_atom": 9.4, "centre_eV": -3.03, "lower_mark_eV": -4.4, "upper_mark_eV": -2.0}, "Ag 4d": {"electrons_per_atom": 9.8, "centre_eV": -4.81, "lower_mark_eV": -5.1, "upper_mark_eV": -2.9}, "Ga 4s": {"electrons_per_atom": 1.4, "centre_eV": -6.28, "lower_mark_eV": -7.6, "upper_mark_eV": -1.5}, "Ga 4p": {"electrons_per_atom": 2.2, "centre_eV": -2.56, "lower_mark_eV": -5.8, "upper_mark_eV": -0.3}}, "states_at_the_fermi_level_per_eV_per_atom": 0.46, "mean_states_per_eV_per_atom_in_ranges_from_the_fermi_level": {"−1.5 to 0 eV": 0.4, "−0.3 to 0 eV": 0.45, "0 to 0.3 eV": 0.48, "0 to 1.5 eV": 0.5}, "shares_at_the_fermi_level_percent": {"Ga 4p": 43, "Ba 5d": 20, "Pd 4d": 18, "Ga 4s": 5, "Ag 4d": 1, "the rest": 14}, "states_at_the_fermi_level_per_eV_per_atom_of_its_element": {"Ba 5d": 0.46, "Pd 4d": 0.21, "Ag 4d": 0.045, "Ga 4s": 0.074, "Ga 4p": 0.66}}, "ground_state": {"method": "r²SCAN", "program": "our DFT code", "energy_above_hull_meV_per_atom": 74, "magnetic_order": "none"}, "notes_on_the_results": {"notes": ["Within 1.5 eV of the Fermi level the density of states, per eV and atom and averaged over about 0.1 eV, is highest (0.63) at +0.95 eV. Within 1.5 eV of the Fermi level it is lowest (0.25) at −1.15 eV."]}, "run_times": {"this_property": ["Our DFT code, r²SCAN single point with density of states, 2 runs (10 atoms, 256 k-points, 1,575-point k-mesh for the density of states): 37 to 50 s each on 16 vCPUs (AMD EPYC).", "Of these, the runs added for the analysis of the shells (methods run: r²SCAN) used 9.9 vCPU-minutes.", "Of these, the runs added for the analysis of the Fermi level (methods run: r²SCAN) used 13 vCPU-minutes.", "A calculation may also rest on runs that weren't added for it."]}}